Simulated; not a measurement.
{"formula": "EuHPO4", "space_group": "P2_1/c", "property": "magnetic ground state among collinear orders", "method": {"name": "r²SCAN", "program": "dft", "known_error": "On compounds whose moments are Eu's in our tests, it told rightly whether a magnet has a net moment or is an antiferromagnet in 40 of 65, gave a net moment to 25 of the 51 antiferromagnets, and gave moments to all 6 that have no magnetic order. Its competing phases and elements may have used any of our builds. Put on one zero, their energies agreed within 0.13 meV per atom in nine of ten, but about one magnetic run in fifty ended in another state."}, "notes": ["The moments are spins alone, and a site's is that within a sphere whose radius is about 0.4 of its atom's shortest bond.", "r²SCAN can make the volume of a compound of divalent Eu 5% too small.", "r²SCAN puts europium's filled 4f states too high, so the real gap may be much wider than r²SCAN's."], "caution": "Some of these results are doubtful; see the notes after them.", "structure": {"cell": {"a": 7.153, "b": 6.929, "c": 7.018, "beta": 103.6}, "sites": [["Eu", "4e", 0.1539, 0.1371, 0.1756], ["H", "4e", 0.4675, 0.7076, 0.8748], ["P", "4e", 0.2576, 0.596, 0.1881], ["O", "4e", 0.1122, 0.741, 0.633], ["O", "4e", 0.2027, 0.0324, 0.8431], ["O", "4e", 0.2876, 0.0248, 0.5172], ["O", "4e", 0.4659, 0.6918, 0.2774]], "relaxed_in": "r²SCAN", "starting_structure": "a calculated one from the Open Quantum Materials Database"}, "values": {"magnetic_order": "ferromagnetic", "kind_of_order_is_decided_in_this_method": false, "net_moment_μB_per_formula_unit": 7.0, "magnetisation_T": 0.97, "site_moments_μB": {"Eu": 6.77}, "list_of_orders": [{"order": "parallel spins", "energy_meV_per_magnetic_atom": 0}, {"order": "spins opposed in none of the Eu–Eu pairs at 3.46 Å, none at 3.84 Å, all at 5.93 Å and all at 6.19 Å", "energy_meV_per_magnetic_atom": 0.2}, {"order": "spins opposed in none of the Eu–Eu pairs at 3.46 Å, half at 3.84 Å, half at 5.93 Å and all at 6.19 Å", "energy_meV_per_magnetic_atom": 1.1}, {"order": "spins opposed in none of the Eu–Eu pairs at 3.46 Å, half at 3.84 Å, half at 5.93 Å and none at 6.19 Å", "energy_meV_per_magnetic_atom": 1.2}, {"order": "spins opposed in all of the Eu–Eu pairs at 3.46 Å, none at 3.84 Å, none at 5.93 Å and none at 6.19 Å", "energy_meV_per_magnetic_atom": 6.1}]}, "ground_state": {"method": "r²SCAN", "program": "dft", "energy_above_hull_meV_per_atom": 36}, "notes_on_the_results": {"notes": ["By their coarse meshes of k-points, the list's energies can be several meV off.", "Another structure of this formula, one built by analogy with a form of CaHPO₄, in space group P1, lies 16 meV per atom below the crystal.", "Going by its formulas, the lowest mixture of competing phases holds more trivalent Eu than the crystal does. r²SCAN binds that ion too weakly, and so puts the crystal too low against that mixture.", "The magnetic order is undecided, since the lowest states are too close to rank with confidence. One of them has opposed spins and no net moment, and the values are for another.", "This is the lowest state found from 14 collinear starts. The list's distances and energies, per Eu, are from rougher runs with fewer k-points, on the structure relaxed from parallel spins. With the full k-points, and relaxed only where that promised a gain, the best other state lies 0.2 meV per Eu higher. The gap depends on the order: in r²SCAN and on the same k-points, another state, with opposed spins and no net moment, has a gap that is 0.11 eV wider. The list leaves out further states, from +1.9 up."]}}